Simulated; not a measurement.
{"step": "cyclo[CH(SiI3)CHCHCHCH]* → (Cp)* + SiI3*", "abbreviations": {"Cp": "cyclopentadienyl, C5H5"}, "face": "CsCl-type RuSi(110)", "about": "Part of a network of reactions for the thermal atomic layer deposition of RuSi on itself. The slab was cut from the crystal at rev-vdW-DF2's lattice (a = 2.931 Å), and is 6.3 Å thick, with its lowest 50% of atoms held and Ru and Si outermost. In rev-vdW-DF2 it had the lowest surface energy of 8 endings of 5 low-index faces that aren't polar, each in its smallest cell, at chemical potentials midway between those of the film's equilibria with its two neighbouring solids. In rev-vdW-DF2's tests of this slab with Cl, CO and an adatom, a finer k-mesh than the energies' moved an energy of adsorption by up to 0.03 eV (1.5%), a wider cell (where the site was the same) by 0.02 eV (1.1%), and more held layers by 0.04 eV (2.2%), where the percentages are of those energies' mean size. The film is taken to be this form of the crystal, though it may grow in another, or be amorphous.", "method": "Plane-wave PAW DFT in our DFT code. rev-vdW-DF2 made the structures and vibrations, from starts that learned potentials proposed, and r²SCAN+rVV10, optB88-vdW and RPBE are single points on those structures. optB88-vdW is close kin to rev-vdW-DF2, so their agreement shows little, and RPBE has no dispersion, so it binds large fragments too weakly. A star marks what is adsorbed. Each fragment is alone in its cell on a clean face, where a film that grows is crowded and rough. Energies are electronic, with no zero-point energy unless they say so. The slab is Ru32Si32, with its lowest 32 atoms held, in a cell of 0.97 nm² by 25 Å, with a dipole correction. Its k-mesh is 2×2 shifted for structures and 3×3 for energies, which are extrapolated from a Gaussian smearing of 0.2 eV. Each energy had a search for lower electronic states. rev-vdW-DF2's also tested for a magnet, and the other methods have spin only where it found one. Wavenumbers are with the slab held still, so by the reduced mass the stretch of a bond to one of its atoms is too low, by up to about half where that atom is much the lighter. Reactants and products are each at their lowest found, and apart, from runs that aren't among those timed here. For a metal complex that any cycle doses, a whole silane, H2, O2, O3 and N2O, that is only among the forms in which it lands from the gas. Free molecules and solids were relaxed in rev-vdW-DF2 too, in cells and meshes of their own, and each method has one cutoff for them and the slab. Atoms count as bonded within 1.22 times the sum of their covalent radii plus 0.1 Å, and hollows of different stacking aren't told apart.", "search": "The learned potential PET-MAD began 18 scans and 40 guesses with the bonds half made, and refined the lowest, which it also tried at 24 other places. Another learned potential climbed from 32 copies of the lowest tops. DFT tried 3 of the lowest paths, and a lower one may exist. Moves between sites and conformers are taken to be faster than the step. One calculator jumped between all these structures, which is the likely cause of any warning on its trajectory's energy.", "known_errors": ["Against 15 barriers of small molecules on Ru, Rh, Ir and NiAl, derived from measurements (three are those of functionals that match molecular beams, one of them RPBE), the mean absolute error was 0.41 eV (46% of the mean size) in rev-vdW-DF2, 0.50 (55%) in r²SCAN+rVV10, 0.35 (39%) in optB88-vdW and 0.16 (18%) in RPBE. On average rev-vdW-DF2 put the 7 from the gas 0.56 eV (77%) too low, the 5 splittings on the surface 0.29 eV (31%) too low and the 3 recombinations 0.28 eV (22%) too high. In rev-vdW-DF2, 29 differences between them of over 0.2 eV (0.87 on average) were 58% off, and 86% had the right sign. So rev-vdW-DF2 missed our pass mark (0.2 eV and 25%, with differences under 50% off and 85% right in sign). RPBE met it. Trends between faces are barely tested. No measured case had a halogen, a precursor or a large ligand, or was on Mo or a silicide.", "A random 162 steps were searched again on PET-MAD alone, about three times as hard and from another seed. In rev-vdW-DF2 its top was over 0.1 eV lower (about 14% of a typical barrier) in 24, and that much higher in 11. Only 10 of the lower ones were converged saddles that lead to the products, and those were at most 0.5 eV lower.", "As a test of the program alone, VASP made r²SCAN+rVV10 single points on the same structures for 1099 steps of smaller fragments without spin. Its barriers differed from our DFT code's by a mean 0.004 eV (0.6% of their mean size), and by at most 0.03."], "outcome": "The top is a saddle that was converged on DFT's forces, with a negative curvature along its mode. DFT relaxations from its two sides gave the structures before and after it. Those could stop at 0.05 eV/Å, so either may be a shelf and no true minimum.", "top_above_the_reactants_eV": {"rev-vdW-DF2": 0.67, "r²SCAN+rVV10": 0.9, "optB88-vdW": 0.7, "RPBE": 1.32, "range": "0.65 eV, 72% of their mean size (0.23 eV without RPBE)"}, "top_above_the_free_molecule_eV": {"rev-vdW-DF2": -0.93, "r²SCAN+rVV10": -0.81, "optB88-vdW": -0.85, "RPBE": 1.37, "range": "2.30 eV, 232% of their mean size (0.12 eV without RPBE)", "signs": "differ, but only by RPBE's"}, "reaction_energy_eV": {"rev-vdW-DF2": -1.56, "r²SCAN+rVV10": -1.56, "optB88-vdW": -1.42, "RPBE": -0.9, "range": "0.66 eV, 49% of their mean size (0.14 eV without RPBE)", "signs": "agree"}, "rates": {"about": "By transition-state theory, at kT/h over the highest in free energy of the top and the two sides, with no tunnelling, diffusion or count of equivalent paths. Where two fragments meet, a constant is per site, and is to be multiplied by both coverages. The adsorbate's atoms vibrate harmonically on a rigid slab, with imaginary modes and those under 50 cm⁻¹ raised to that, which understates the entropy of what is loosely bound.", "°C": [200, 300, 400], "forward": {"rev-vdW-DF2_zero_point_change_to_the_top_eV": -0.06, "rev-vdW-DF2_prefactor_over_the_top_at_300_°C_per_s": "2.8e+13", "log10_rate_constant_per_s": {"rev-vdW-DF2": [6.9, 8.1, 9.0], "r²SCAN+rVV10": [4.5, 6.1, 7.3], "optB88-vdW": [6.6, 7.9, 8.8], "RPBE": [-0.1, 2.4, 4.1], "range": [7.0, 5.7, 4.9], "range_without_RPBE": [2.4, 2.0, 1.7]}}, "backward": {"rev-vdW-DF2_zero_point_change_to_the_top_eV": -0.03, "rev-vdW-DF2_prefactor_over_the_top_at_300_°C_per_s": "2.1e+13", "log10_rate_constant_per_s": {"rev-vdW-DF2": [-10.1, -6.0, -3.1], "r²SCAN+rVV10": [-12.6, -8.0, -4.8], "optB88-vdW": [-8.9, -5.0, -2.2], "RPBE": [-10.0, -5.9, -3.0], "range": [3.7, 3.0, 2.6], "range_without_RPBE": [3.7, 3.0, 2.6]}}, "from_the_gas": {"about": "Of an ideal gas that is trapped at every collision, and then either leaves or takes this step, on 15 sites a nm².", "collisions_per_site_and_s_at_10_Pa": [3700.0, 3400.0, 3100.0], "log10_chance_per_collision": {"rev-vdW-DF2": [0.0, 0.0, -0.1], "r²SCAN+rVV10": [0.0, -0.1, -0.4], "optB88-vdW": [0.0, 0.0, -0.3], "RPBE": [-21.1, -18.5, -16.6], "range": [21.1, 18.5, 16.5], "range_without_RPBE": [0.0, 0.1, 0.3]}}}, "in_rev-vdW-DF2": {"apart": {"cyclo[CH(SiI3)CHCHCHCH]*": "C to 1 Ru (×4)", "(Cp)*": "C to 1 Ru (×4); C to 1 Si", "SiI3*": "I to 1 Ru (×2); Si to 1 Ru"}, "along_the_path": {"before": {"eV_against_the_top_on_the_structures_mesh": -0.57, "parting_Si2–C5_Å": 1.89, "bonded": "I to 1 Ru (×2); C to 1 Ru (×4)"}, "top": {"eV_against_the_top_on_the_structures_mesh": 0.0, "parting_Si2–C5_Å": 2.51, "bonded": "I to 1 Ru (×2); C to 1 Ru (×4)"}, "after": {"eV_against_the_top_on_the_structures_mesh": -1.27, "parting_Si2–C5_Å": 4.59, "bonded": "I to 1 Ru (×2); I to 2 Ru; C to 1 Si; C to 1 Ru (×4)"}}, "at_the_top": {"bonds_to_the_slab_Å": {"I1–Ru(s)": [2.83], "I3–Ru(s)": [2.82], "C7–Ru(s)": [2.39], "C9–Ru(s)": [2.42], "C11–Ru(s)": [2.42], "C13–Ru(s)": [2.39]}, "own_bonds_Å": {"I1–Si2": 2.71, "Si2–I3": 2.71, "Si2–I4": 2.56, "C5–C7": 1.45, "C7–C9": 1.42, "C9–C11": 1.47, "C5–C13": 1.45, "C11–C13": 1.42}, "bader_charge_e": -0.49, "bader_charges_e": {"I1": -0.28, "Si2": 0.8, "I3": -0.28, "I4": -0.4, "C5": -0.16, "C7": -0.11, "C9": -0.12, "C11": -0.12, "C13": -0.11}, "work_function_eV": {"clean": 5.14, "with_it": 4.98}, "d_band_centre_of_the_bonded_atoms_when_clean_eV": -1.33, "largest_move_of_a_slab_atom_Å": 0.18, "wavenumbers_cm-1": "76i 18 32 34 41 48 75 90 90 106 114 153 179 196 214 219 265 283 553 566 743 777 779 781 825 865 919 966 967 1029 1041 1075 1208 1280 1304 1344 1380 3013 3108 3112 3120 3125", "structure_Å": "I1 0.00 0.00 2.73; Si2 -2.06 -0.96 4.20; I3 -2.29 -3.22 2.73; I4 -0.82 -1.85 6.26; C5 -3.50 0.06 2.42; H6 -2.66 -0.54 2.07; C7 -4.87 -0.42 2.32; H8 -5.19 -1.42 2.60; C9 -5.71 0.72 2.23; H10 -6.76 0.74 2.52; C11 -4.86 1.92 2.23; H12 -5.23 2.91 2.52; C13 -3.51 1.51 2.32; H14 -2.68 2.15 2.60; Ru(s) -0.46 -0.26 -0.05; Ru(s) -2.19 -2.70 -0.05; Ru(s) -5.54 -0.26 0.03; Ru(s) -3.88 2.08 0.03"}}, "notes": ["cyclo[CH(SiI3)CHCHCHCH]* is taken as it lands from the gas, with no full bond from its Si to the slab. A form with one may be much lower, and may be the one in which it lands on another face."], "run_times": ["a search for a fragment's poses with the learned potential PET-MAD (78 atoms): 442 s on 16 vCPUs (AMD EPYC).", "a search for a step's saddles with the learned potential PET-MAD (78 atoms): 649 s on 16 vCPUs (AMD EPYC).", "rev-vdW-DF2 search for a saddle and its ends in our DFT code, with the learned potential PET-MAD choosing the steps, 2 runs (78 atoms): 386 to 642 s each on 16 vCPUs (AMD EPYC, Intel Xeon).", "rev-vdW-DF2 relaxation of a slab in our DFT code (64 atoms): 22 s on 16 vCPUs (AMD EPYC).", "rev-vdW-DF2 single point on a slab in our DFT code, with a search for lower electronic states, 3 runs (64 to 78 atoms): 13 to 580 s each on 16 vCPUs (AMD EPYC, Intel Xeon).", "r²SCAN+rVV10 single point on a slab in our DFT code, with a search for lower electronic states, 2 runs (64 to 78 atoms): 79 to 142 s each on 16 vCPUs (AMD EPYC, Intel Xeon).", "optB88-vdW single point on a slab in our DFT code, with a search for lower electronic states, 2 runs (64 to 78 atoms): 22 to 38 s each on 16 vCPUs (AMD EPYC).", "RPBE single point on a slab in our DFT code, with a search for lower electronic states, 2 runs (64 to 78 atoms): 19 to 31 s each on 16 vCPUs (AMD EPYC).", "searches for saddles and their ends with a learned potential, and not DFT (78 atoms): 34 s on one shared H100.", "rev-vdW-DF2 force constants of an adsorbate by finite differences in our DFT code, 3 runs (78 atoms): 275 to 424 s each on 16 vCPUs (AMD EPYC)."]}